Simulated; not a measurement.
{"formula": "ZnMo2O4", "space_group": "P1", "property": "band gap", "method": {"name": "HSE06, without phonons or spin–orbit coupling", "program": "dft", "known_error": "In our one test on a magnet of a 4d or 5d metal HSE06's gap was about 2 eV wider than the measured one, and in 44 magnetic insulators of 3d metals it missed by 0.7 eV on average."}, "notes": ["Whether the gap is direct is judged in the zone of the magnetic cell, which is twice as large as the crystal's primitive cell and folds its bands.", "An atomic sphere holds only a third to three quarters of a 4d or 5d ion's spin.", "The remaining notes are on the crystal's structure and ground state.", "The gap in r²SCAN+U may be too narrow, but a U on Mo or W can also open a gap in a crystal that is really a metal.", "r²SCAN+U can choose the wrong magnetic order, or give one to a crystal that really has none."], "caution": "Some of these results are doubtful; see the notes after them.", "structure": {"cell": {"a": 6.045, "b": 6.166, "c": 15.394, "alpha": 94.74, "beta": 89.87, "gamma": 119.25}, "sites": [["Zn", "1a", 0, 0, 0], ["Zn", "1a", 0.1739, -0.0045, 0.3881], ["Zn", "1a", 0.3717, 0.6583, 0.7153], ["Zn", "1a", 0.75, 0.2853, 0.0494], ["Zn", "1a", 0.8198, 0.3004, 0.3034], ["Zn", "1a", 0.8286, 0.3662, 0.6682], ["Mo", "1a", 0.1633, 0.5059, 0.5127], ["Mo", "1a", 0.2303, 0.0695, 0.6641], ["Mo", "1a", 0.305, 0.2778, 0.1765], ["Mo", "1a", 0.2977, 0.7886, 0.1811], ["Mo", "1a", 0.4886, 0.6436, 0.3449], ["Mo", "1a", 0.3278, 0.1662, 0.848], ["Mo", "1a", 0.3082, 0.7005, 0.9967], ["Mo", "1a", 0.6886, 0.5276, 0.5135], ["Mo", "1a", 0.6856, 0.007, 0.5108], ["Mo", "1a", 0.8039, 0.7774, 0.1755], ["Mo", "1a", 0.8181, 0.1454, 0.8446], ["Mo", "1a", 0.8024, 0.6419, 0.8426], ["O", "1a", 0.1649, 0.4767, 0.2573], ["O", "1a", 0.1443, 0.3222, 0.933], ["O", "1a", 0.3371, 0.8155, 0.4336], ["O", "1a", 0.141, 0.8507, 0.9194], ["O", "1a", 0.351, 0.3531, 0.4302], ["O", "1a", 0.4245, 0.0545, 0.0858], ["O", "1a", 0.4501, 0.5917, 0.1027], ["O", "1a", 0.5051, 0.6979, 0.5893], ["O", "1a", 0.5439, 0.2123, 0.5848], ["O", "1a", 0.6361, 0.9387, 0.2614], ["O", "1a", 0.6494, 0.4726, 0.2562], ["O", "1a", 0.4665, 0.4263, 0.7515], ["O", "1a", 0.4747, -0.0034, 0.755], ["O", "1a", 0.8254, 0.8136, 0.4274], ["O", "1a", 0.8223, 0.3175, 0.4322], ["O", "1a", 0.6735, 0.3379, 0.9238], ["O", "1a", 0.6535, 0.8375, 0.9272], ["O", "1a", 0.9452, 0.1048, 0.1104], ["O", "1a", 1.0226, 0.6933, 0.601], ["O", "1a", 0.9896, 0.6222, 0.0862], ["O", "1a", 1.019, 0.2065, 0.5971], ["O", "1a", 0.9932, 0.4712, 0.7776], ["O", "1a", 0.9798, 0.9579, 0.7693], ["O", "1a", 1.1424, 0.9769, 0.2577]], "relaxed_in": "r²SCAN+U (U = 2.7 eV on Mo)", "starting_structure": "a calculated one from the Materials Project"}, "values": {"band_gap_eV": 2.44, "gap_type": "indirect", "least_direct_gap_eV": 2.47, "sizes_of_the_largest_moments_within_atomic_spheres_μB": {"Mo": 1.67}}, "ground_state": {"method": "r²SCAN+U", "program": "dft", "energy_above_hull_meV_per_atom": 75, "band_gap_eV": 2.45, "magnetic_order": "antiferromagnetic"}, "notes_on_the_results": {"notes": ["HSE06 can hold up moments and open a false gap in a compound of a 4d or 5d metal that is really a metal, as many ruthenates and molybdates are.", "The remaining notes are on the crystal's structure and ground state.", "The crystal's relaxation moved far from the starting structure.", "The crystal lies 75 meV per atom above another structure of this formula, one from the Materials Project in space group Fd-3m.", "A U works against bonds between atoms of Mo or W, and favours moments in their place. In this crystal, atoms of Mo or W have moments, and their polyhedra share edges or faces. Not all such neighbours really bond. But if these do, their moments, their couplings and the gap may be false, and a form with shorter bonds may be more stable. An oxide may also seem much more stable than it is: of 36 with such moments, the U lowered the energy above the hull in 28, and by over 100 meV per atom in 11."]}, "run_times": {"this_property": ["HSE06 single point with band energies (84 atoms, 4 k-points, bands at 3 k-points, spin-polarised): 5.4 min on 32 vCPUs (Intel Xeon).", "PBEsol+U single point (84 atoms, 4 k-points, spin-polarised): 60 s on 16 vCPUs (Intel Xeon).", "HSE06 single point (84 atoms, 4 k-points, spin-polarised): 2.5 min on 32 vCPUs (Intel Xeon).", "Together these used 4.5 vCPU-hours."]}}